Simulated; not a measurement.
{"formula": "Rb2NbTe2S", "space_group": "P-1", "property": "orbital make-up of the electronic states", "method": {"name": "r²SCAN+rVV10, with Löwdin's projections of the states", "program": "our DFT code", "known_error": "In our tests on 61 crystals, our DFT code and VASP agreed within 0.05 eV on a centre and 1 point on a share nine times in ten, but another choice of orbitals often changes a share by 10 to 60% of itself, and typically moves a centre by 0.1 eV, or by 0.3 for an early metal's d and 0.7 for a metal's p."}, "notes": ["Our DFT code projects the states on free atoms' orbitals, made orthogonal by Löwdin's method, and our own script averages over energy, so counts and shares are approximate.", "A shell's centre is the mean energy of the middle 80% of its filled states, over all its element's atoms, and its marks are the means around their 10% and 90% points. Its count includes its share of the bonds, so a formally empty shell has one too.", "Energies are from the valence-band top, and states are counted down to −17 eV. A shell may have gaps between its marks, so its centre is a mean and needn't be a level. Weight in a distant band can pull a mark far out, and the centre too.", "The shares of the highest filled and the lowest empty state are means over any states that are degenerate with them. Those within 0.3 eV can differ, since a flatter band nearby can outweigh that state.", "The rest of the states lies in shells that aren't named, such as most elements' outer s, or in no orbital, as between the atoms. Most metals' empty p shells aren't projected on, so their neighbours' counts and shares take in part of that weight.", "These states are calculated without spin–orbit coupling, which would split Rb 4p and Te 5p.", "The remaining notes are on the crystal's structure and ground state.", "Without spin–orbit coupling, a narrow gap in r²SCAN+rVV10 of a compound of Sb, Te, Hg or Tl can be too wide as well as too narrow."], "structure": {"cell": {"a": 7.396, "b": 8.063, "c": 8.947, "alpha": 77.07, "beta": 69.25, "gamma": 69.19}, "sites": [["Rb", "2i", 0.0851, 0.1725, 0.1676], ["Rb", "2i", 0.3331, 0.581, 0.3192], ["Nb", "2i", 0.3867, 0.045, 0.6595], ["Te", "2i", 0.1592, 0.3686, 0.7332], ["Te", "2i", 0.3928, 0.8046, 0.9102], ["S", "2i", 0.2785, 0.9488, 0.4833]], "relaxed_in": "r²SCAN+rVV10", "starting_structure": "a calculated one from the Open Quantum Materials Database"}, "values": {"filled_shells": {"Rb 4p": {"electrons_per_atom": 6.0, "centre_eV": -11.19, "lower_mark_eV": -11.4, "upper_mark_eV": -10.9}, "Nb 4d": {"electrons_per_atom": 4.1, "centre_eV": -2.43, "lower_mark_eV": null, "upper_mark_eV": -0.1}, "Te 5s": {"electrons_per_atom": 1.8, "centre_eV": -10.14, "lower_mark_eV": -10.9, "upper_mark_eV": -9.7}, "Te 5p": {"electrons_per_atom": 4.8, "centre_eV": -1.65, "lower_mark_eV": -2.6, "upper_mark_eV": -0.9}, "S 3p": {"electrons_per_atom": 4.6, "centre_eV": -3.36, "lower_mark_eV": -4.1, "upper_mark_eV": -1.7}}, "shares_within_0.3_eV_of_the_valence_band_top_percent": {"Nb 4d": 71, "Te 5p": 14, "S 3p": 7, "the rest": 8}, "shares_within_0.3_eV_of_the_conduction_band_bottom_percent": {"Nb 4d": 69, "Te 5p": 24, "the rest": 6}, "shares_of_the_highest_filled_state_percent": {"Nb 4d": 69, "Te 5p": 15, "S 3p": 8, "the rest": 7}, "shares_of_the_lowest_empty_state_percent": {"Nb 4d": 71, "Te 5p": 21, "the rest": 8}}, "ground_state": {"method": "r²SCAN+rVV10", "program": "our DFT code", "energy_above_hull_meV_per_atom": 50, "magnetic_order": "none"}, "notes_on_the_results": {"notes": ["Part of Nb 4d lies far down, among the s bands, which pull its lower mark down to −6.5 eV, so that isn't given as a value.", "The highest energy at which Rb 4p holds most of the states is −11.03 eV, and the next band begins 0.65 eV above that."]}, "run_times": {"this_property": ["Our DFT code, r²SCAN+rVV10 single point with density of states (12 atoms, 48 k-points, 504-point k-mesh for the density of states): 2.0 min on 16 vCPUs (Intel Xeon)."]}}